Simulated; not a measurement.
{"formula": "Mn6FeRu", "space_group": "Cmmm", "property": "plasma frequency and Fermi velocity", "method": {"name": "r²SCAN", "program": "The DFT code and BoltzTraP2 26.3.1", "known_error": "In our tests on 28 metals, its plasma frequencies missed the measured ones by 13% in the median and were mostly too high, most of all in the magnets Fe and FeSn, at 1.7 and 2.6 times the measured."}, "notes": ["BoltzTraP2 interpolated the bands from 2178 irreducible k-points. The sums over the Fermi surface are at 300 K, without spin–orbit coupling. The plasma frequency is Drude's, unscreened. All electrons are taken to have one mean free path λ, which isn't calculated. Correlations that make electrons heavier are left out.", "These are the figures of the magnetic order that is given, and can change much with that order.", "The remaining notes are on the crystal's structure and ground state.", "r²SCAN puts the magnetic metals Cr, Fe and Co too low in energy beside many of their compounds, so one that has been made can seem unstable, most of all where that element is among its competing phases.", "A non-collinear magnetic order, of which none was calculated, may be lower.", "r²SCAN can give a metal moments that are too large, or that the real one lacks, and can choose the wrong order.", "r²SCAN's large moments on Mn made several metals' volumes over 5% too large in our tests."], "structure": {"cell": {"a": 7.094, "b": 7.851, "c": 3.92}, "sites": [["Mn", "4e", 0.25, 0.25, 0], ["Mn", "4h", 0.2479, 0, 0.5], ["Mn", "4j", 0, 0.2529, 0.5], ["Fe", "2a", 0, 0, 0], ["Ru", "2b", 0.5, 0, 0]], "relaxed_in": "r²SCAN", "starting_structure": "a calculated one from the Alexandria database"}, "values": {"plasma_frequency_eV": 2.75, "rms_fermi_velocity_1e5_m_per_s": 3.41, "resistivity_times_mean_free_path_1e-16_ohm_m2": 25.1, "lowest_plasma_frequency_eV": 2.2, "highest_plasma_frequency_eV": 3.33, "resistivity_times_mean_free_path_along_best_axis_1e-16_ohm_m2": 18.0, "resistivity_times_mean_free_path_along_worst_axis_1e-16_ohm_m2": 36.4, "spin_polarisation_of_current_percent": -2}, "ground_state": {"method": "r²SCAN", "program": "dft", "energy_above_hull_meV_per_atom": 15, "magnetic_order": "ferrimagnetic"}, "notes_on_the_results": {"notes": ["The plasma frequency is 3.33 eV along a, 2.61 along c and 2.20 along b, with a root mean square of 2.75.", "The resistivity times λ is 18.0 × 10⁻¹⁶ Ω m² along a, 27.6 along c and 36.4 along b, with a harmonic mean of 25.1.", "The mean plasma frequency is 1.93 eV for the majority spin and 1.96 eV for the minority spin, which add in squares. In these sums the two spins have 0.08 and 0.26 states per eV and atom, with root-mean-square velocities of 4.80 and 2.81 × 10⁵ m/s. With one relaxation time, the current's spin polarisation is 2%, in favour of the minority spin."]}, "run_times": {"this_property": ["r²SCAN single point with band energies, 11 runs (8 atoms, 784 k-points, spin-polarised): from 17 s (bands at 128 k-points) to 28 s (bands at 320 k-points) on 16 vCPUs (AMD EPYC), summing to 4.3 min.", "BoltzTraP2, band interpolation and Boltzmann transport, 4 runs (8 atoms, 12 bands): from 6 s (128 irreducible k-points) to 43 s (2,178 irreducible k-points) on 4 vCPUs, summing to 64 s.", "Together these used 73 vCPU-minutes."]}}